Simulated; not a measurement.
{"material": "amorphous SiO₂/largely crystalline HfO₂ with an oxide layer of 50% B and 50% Bi", "family": "dipole layers between amorphous silica and largely crystalline hafnia", "design": {"dopant": "Bi", "codopant": "B", "share": 50}, "added_cations_1e14_per_cm2": {"B": 3.63, "Bi": 3.63}, "method": "Learned potentials made this structure. NEP89 quenched the two films, and PET-MAD relaxed them, and then, with every mass set to 25 u, melted the middle of the stack at 5000 K, held it at 3200 K for 4.5 ps, cooled it to 1400 K in 9 ps and then to 100 K, and relaxed it. r²SCAN at 500 eV (PAW, Γ point, dipole correction) then relaxed it for up to 12 steps, towards 0.12 eV/Å. Atoms tagged 0 stayed where the potentials put them, and those tagged 2 moved as one body. The undoped stacks' and crystalline oxides' values were calculated beforehand in the DFT code, with the same PAW files. A threshold shift is the vacuum step of a blank, which is the same stack with a layer of HfO₂, less this stack's.", "check_against_measurements": "This method missed its check: for six elements, differences between mean shifts were 0.32 V off, where 0.25 was allowed and predicting no change gives 0.44. That supports a large change's direction, and not its size. The other quantities are unchecked. No measured shift was compared for B. No measured shift was compared for Bi.", "limits": "There is no silicon channel, gate metal or fixed charge, and the layer was put at the interface by hand. The potentials have no explicit long-range electrostatics. PET-MAD's energies favour large dipoles more than r²SCAN's do, so it probably exaggerates differences between layers. The slab's free faces can set its gap. The melt's height is fixed by an assumed volume for each oxide, which the added thickness mostly repeats.", "note": "This is one small glass. Its step scatters from glass to glass by 0.6 to 1.2 V, depending on the layer, so only the mean of many is a prediction. A state's shares are as the DFT code divides it among the atoms, and another division would give other shares.", "zero_of_the_shifts": "The blank only adds HfO₂ to HfO₂, which should shift nothing, yet its vacuum step lies 0.26 ± 0.05 V from that of the stack with no layer, for an unknown cause. So the zero of these shifts is unsure by about that much, and those from the blank were mostly more negative than the measured ones.", "threshold_shift_of_all_cells_V": {"mean": -0.601, "standard_error": 0.066, "cells": 128, "mean_from_the_stack_with_no_layer": -0.336}, "r2SCAN": {"vacuum_step_hafnia_less_silica_eV": 0.088, "slab_gap_eV": 3.555, "highest_filled_state_shares": {"O": 0.95, "Si": 0.0, "Hf": 0.05, "B": 0.0, "Bi": 0.0}, "lowest_empty_state_shares": {"O": 0.59, "Si": 0.39, "Hf": 0.0, "B": 0.0, "Bi": 0.02}, "threshold_shift_V": -1.143, "largest_force_left_eV_per_angstrom": 0.083, "dopants": {"B": {"effective_coordination_number": 2.71, "oxygen_bond_angstrom": 1.342, "share_of_its_oxygens_on_Si": 0.3, "share_of_its_oxygens_on_Hf": 0.5}, "Bi": {"effective_coordination_number": 3.29, "oxygen_bond_angstrom": 2.141, "share_of_its_oxygens_on_Si": 0.57, "share_of_its_oxygens_on_Hf": 0.43}}, "Si_O_Si_bridges": 39, "oxygens_on_one_Si": 17, "O_O_bonds": 0}, "structure_from_the_learned_potentials": {"cell_angstrom": [10.5, 10.5, 29.0], "elements": "O Si O O O Si Si Si Si O O Si O O Si O O Si O O O Si O O O O O Si Si Si O O O O O Si O Si O Si O O O Si Si O O O Si Si O O Si O Si O O O O O O Si O O Si O O O O O O Si Hf O O Hf O Hf O Hf O O Hf O Hf O O O O O Hf Hf Hf O O Hf O O O Hf O Hf O Hf O O O O Hf Hf Hf Hf O Hf O O O Hf O O O O O Hf O Hf O O O O Hf O O O O Hf O O O O O Hf O O B Bi Bi Bi O O O O Bi O O O O B O O O B O B", "tags": "00010110100001111010110111100011010001011100000110011110100001100101011122221121112222111111222122112222111122111222211221212211111221112122221111111111111111111111", "positions_angstrom": [[9.705, 2.914, 5.136], [5.353, 4.503, 6.547], [2.316, 9.972, 5.661], [6.802, 3.031, 10.053], [0.91, 6.389, 7.477], [9.733, 7.468, 15.863], [5.295, 8.697, 10.297], [0.956, 6.766, 5.877], [2.225, 8.662, 10.421], [6.154, 0.969, 7.742], [7.594, 1.298, 5.574], [10.492, 2.656, 8.286], [0.578, 3.699, 7.191], [8.425, 8.32, 10.137], [3.962, 5.081, 13.439], [1.457, 7.573, 9.56], [2.234, 10.196, 9.96], [9.18, 1.547, 5.913], [5.263, 10.335, 10.113], [6.654, 5.392, 6.168], [0.5, 4.518, 11.886], [4.454, 3.746, 16.056], [1.204, 1.643, 8.664], [3.045, 4.497, 16.498], [6.115, 5.599, 10.369], [5.153, 5.952, 12.799], [8.231, 9.723, 8.06], [7.882, 5.614, 7.173], [3.874, 9.891, 6.197], [2.011, 6.292, 8.662], [3.773, 8.203, 10.47], [5.984, 8.308, 8.89], [5.508, 2.968, 6.03], [2.033, 6.632, 12.165], [10.183, 0.298, 5.563], [0.75, 9.684, 6.126], [4.953, 0.424, 5.495], [7.623, 8.378, 8.725], [9.308, 1.839, 7.511], [1.916, 5.174, 11.479], [8.423, 1.013, 10.587], [3.123, 4.365, 12.214], [0.666, 5.363, 5.054], [6.073, 1.426, 6.177], [3.725, 6.947, 6.36], [9.153, 5.271, 6.328], [5.13, 4.514, 8.168], [2.088, 5.143, 9.826], [9.836, 3.857, 12.77], [10.303, 4.247, 5.87], [4.221, 5.457, 5.902], [9.705, 3.134, 9.611], [2.429, 0.687, 8.759], [8.583, 3.364, 11.897], [6.352, 4.409, 9.299], [3.804, 10.355, 7.762], [0.009, 2.381, 13.339], [2.442, 7.147, 5.424], [4.506, 8.368, 6.123], [0.769, 9.697, 7.76], [0.193, 8.203, 5.66], [6.319, 6.421, 11.769], [6.072, 8.023, 11.529], [7.91, 7.113, 7.824], [4.909, 0.551, 8.711], [4.619, 3.911, 14.363], [7.689, 4.542, 8.394], [3.741, 1.661, 9.071], [3.37, 6.848, 7.956], [3.63, 6.602, 17.894], [1.517, 8.862, 11.87], [8.36, 2.592, 10.467], [0.896, 6.474, 23.507], [0.888, 2.472, 21.939], [0.896, 4.997, 22.123], [4.394, 1.22, 23.52], [6.008, 3.472, 20.324], [1.078, 7.636, 19.821], [2.646, 5.323, 23.939], [4.323, 2.224, 19.888], [4.329, 9.136, 18.369], [6.612, 0.343, 14.381], [6.143, 3.883, 22.413], [6.146, 0.072, 23.946], [0.892, 1.217, 23.519], [7.892, 10.25, 22.125], [8.089, 2.951, 18.033], [2.569, 3.578, 20.315], [8.02, 0.523, 17.509], [8.48, 7.802, 14.759], [6.242, 9.784, 18.434], [4.225, 7.538, 19.726], [7.894, 6.473, 23.51], [4.391, 7.72, 21.932], [0.894, 10.252, 22.118], [9.879, 5.08, 18.462], [2.643, 2.514, 23.894], [7.889, 2.473, 21.934], [9.96, 9.135, 20.287], [9.665, 9.752, 18.452], [6.146, 7.763, 23.887], [7.893, 1.221, 23.518], [4.395, 10.248, 22.131], [2.644, 3.881, 22.418], [9.897, 3.842, 20.208], [9.217, 6.12, 16.604], [2.665, 8.827, 20.348], [5.811, 6.178, 19.588], [6.144, 9.135, 22.415], [9.643, 9.138, 22.404], [7.793, 9.746, 15.474], [2.423, 6.588, 16.166], [7.695, 6.136, 12.519], [4.395, 6.468, 23.514], [2.638, 7.766, 23.885], [9.636, 2.517, 23.896], [7.89, 7.723, 21.925], [6.397, 4.261, 18.551], [4.338, 3.616, 18.448], [9.645, 5.328, 23.937], [4.393, 4.997, 22.124], [1.082, 9.085, 18.236], [9.644, 7.768, 23.875], [2.694, 4.85, 18.625], [4.391, 2.469, 21.934], [2.643, 9.134, 22.41], [2.973, 8.333, 13.604], [6.352, 9.14, 16.543], [0.982, 3.676, 18.213], [9.817, 1.333, 18.703], [7.642, 7.108, 19.921], [9.645, 0.073, 23.935], [6.144, 5.321, 23.938], [7.919, 5.493, 18.691], [9.765, 6.597, 19.81], [0.833, 2.466, 19.808], [2.639, 0.071, 23.938], [5.581, 1.026, 19.001], [7.894, 5.0, 22.122], [0.896, 7.722, 21.921], [6.141, 2.514, 23.889], [9.642, 3.885, 22.418], [9.417, 0.588, 14.722], [4.481, 2.099, 16.035], [9.942, 1.465, 14.026], [2.782, 10.306, 17.571], [9.646, 9.994, 9.619], [7.673, 5.7, 14.591], [9.565, 8.961, 16.553], [3.053, 8.504, 15.944], [7.985, 8.598, 18.652], [3.122, 5.962, 14.449], [4.802, 1.326, 14.07], [2.522, 1.213, 19.317], [9.41, 4.61, 14.109], [5.834, 4.437, 16.587], [3.352, 10.439, 14.708], [8.571, 1.716, 18.067], [0.7, 7.227, 15.304], [2.607, 6.256, 20.152], [6.074, 8.701, 20.231], [2.129, 7.907, 12.652], [1.092, 6.214, 17.98], [3.129, 9.108, 14.721]]}, "structure_after_r2SCAN": {"cell_angstrom": [10.5, 10.5, 29.0], "elements": "O Si O O O Si Si Si Si O O Si O O Si O O Si O O O Si O O O O O Si Si Si O O O O O Si O Si O Si O O O Si Si O O O Si Si O O Si O Si O O O O O O Si O O Si O O O O O O Si Hf O O Hf O Hf O Hf O O Hf O Hf O O O O O Hf Hf Hf O O Hf O O O Hf O Hf O Hf O O O O Hf Hf Hf Hf O Hf O O O Hf O O O O O Hf O Hf O O O O Hf O O O O Hf O O O O O Hf O O B Bi Bi Bi O O O O Bi O O O O B O O O B O B", "tags": "00010110100001111010110111100011010001011100000110011110100001100101011122221121112222111111222122112222111122111222211221212211111221112122221111111111111111111111", "positions_angstrom": [[9.705, 2.914, 5.136], [5.353, 4.503, 6.547], [2.316, 9.972, 5.661], [6.82, 3.083, 10.107], [0.91, 6.389, 7.477], [10.159, 6.873, 15.838], [5.319, 8.645, 10.286], [0.956, 6.766, 5.877], [2.247, 8.587, 10.502], [6.154, 0.969, 7.742], [7.594, 1.298, 5.574], [10.492, 2.656, 8.286], [0.578, 3.699, 7.191], [8.376, 8.343, 10.135], [4.209, 4.659, 13.3], [1.46, 7.535, 9.599], [2.146, 10.135, 10.046], [9.18, 1.547, 5.913], [5.302, 10.288, 10.086], [6.654, 5.392, 6.168], [0.808, 3.997, 11.76], [4.944, 3.158, 15.785], [1.204, 1.643, 8.664], [3.541, 3.788, 16.376], [6.121, 5.642, 10.338], [5.266, 5.783, 12.821], [8.231, 9.706, 8.023], [7.882, 5.614, 7.173], [3.874, 9.891, 6.197], [2.011, 6.292, 8.662], [3.795, 8.165, 10.414], [5.98, 8.26, 8.867], [5.508, 2.968, 6.03], [2.031, 6.304, 12.078], [10.183, 0.298, 5.563], [0.75, 9.684, 6.126], [4.953, 0.424, 5.495], [7.61, 8.377, 8.707], [9.308, 1.839, 7.511], [2.115, 4.868, 11.364], [8.334, 0.983, 10.446], [3.445, 4.116, 11.934], [0.666, 5.363, 5.054], [6.073, 1.426, 6.177], [3.725, 6.947, 6.36], [9.153, 5.271, 6.328], [5.13, 4.514, 8.168], [2.147, 5.046, 9.708], [10.086, 3.542, 12.704], [10.303, 4.247, 5.87], [4.221, 5.457, 5.902], [9.688, 3.139, 9.59], [2.381, 0.621, 8.828], [8.729, 3.166, 11.921], [6.356, 4.432, 9.306], [3.804, 10.355, 7.762], [0.122, 2.054, 13.35], [2.442, 7.147, 5.424], [4.506, 8.368, 6.123], [0.769, 9.697, 7.76], [0.193, 8.203, 5.66], [6.373, 6.369, 11.79], [6.052, 7.974, 11.555], [7.91, 7.113, 7.824], [4.909, 0.551, 8.711], [5.04, 3.51, 14.122], [7.689, 4.542, 8.394], [3.707, 1.587, 9.16], [3.37, 6.848, 7.956], [4.04, 5.802, 17.869], [1.715, 8.607, 12.027], [8.365, 2.567, 10.448], [1.37, 5.508, 23.478], [1.361, 1.506, 21.91], [1.369, 4.032, 22.094], [4.868, 0.254, 23.49], [6.504, 2.578, 20.241], [1.526, 6.708, 19.79], [3.119, 4.358, 23.91], [4.806, 1.403, 19.841], [4.792, 8.273, 18.358], [7.241, -0.157, 14.317], [6.617, 2.918, 22.384], [6.619, -0.894, 23.916], [1.366, 0.251, 23.49], [8.365, 9.285, 22.096], [8.7, 2.208, 17.968], [3.054, 2.686, 20.266], [8.482, -0.219, 17.542], [8.964, 7.322, 14.702], [6.685, 8.941, 18.398], [4.682, 6.643, 19.694], [8.368, 5.507, 23.48], [4.864, 6.755, 21.902], [1.368, 9.286, 22.088], [10.294, 4.174, 18.435], [3.116, 1.548, 23.864], [8.363, 1.508, 21.904], [10.405, 8.185, 20.266], [10.127, 8.935, 18.482], [6.62, 6.797, 23.858], [8.367, 0.256, 23.488], [4.868, 9.282, 22.101], [3.118, 2.916, 22.388], [10.384, 2.952, 20.164], [9.574, 5.548, 16.536], [3.118, 7.898, 20.309], [6.277, 5.288, 19.534], [6.617, 8.169, 22.386], [10.117, 8.172, 22.374], [8.304, 9.239, 15.526], [2.786, 5.847, 16.158], [7.785, 6.076, 12.458], [4.868, 5.502, 23.485], [3.111, 6.8, 23.855], [10.11, 1.552, 23.866], [8.363, 6.757, 21.895], [6.818, 3.473, 18.481], [4.802, 2.797, 18.398], [10.119, 4.363, 23.908], [4.867, 4.031, 22.095], [1.534, 8.209, 18.232], [10.118, 6.803, 23.845], [3.146, 3.98, 18.536], [4.864, 1.504, 21.905], [3.116, 8.168, 22.38], [3.305, 7.746, 13.516], [6.825, 8.506, 16.456], [1.458, 2.795, 18.157], [10.313, 0.501, 18.719], [8.128, 6.259, 19.858], [10.119, -0.892, 23.906], [6.618, 4.356, 23.908], [8.367, 4.682, 18.584], [10.212, 5.665, 19.798], [1.337, 1.6, 19.782], [3.113, -0.894, 23.909], [5.989, 0.178, 18.886], [8.367, 4.035, 22.093], [1.37, 6.757, 21.891], [6.614, 1.549, 23.859], [10.116, 2.92, 22.389], [9.938, 0.248, 14.961], [4.986, 1.528, 15.724], [10.244, 1.148, 14.167], [3.228, 9.422, 17.578], [9.609, 9.987, 9.61], [7.952, 5.404, 14.49], [10.046, 8.368, 16.539], [3.627, 7.663, 15.852], [8.45, 7.775, 18.591], [3.159, 5.25, 14.314], [5.369, 0.604, 13.894], [2.998, 0.327, 19.259], [9.752, 4.478, 13.937], [6.287, 3.753, 16.485], [4.191, 9.611, 14.735], [9.106, 0.943, 18.062], [1.145, 6.677, 15.337], [3.058, 5.332, 20.096], [6.546, 7.796, 20.189], [2.325, 7.511, 12.644], [1.506, 5.331, 17.917], [3.721, 8.348, 14.673]]}, "run_times": ["melt and quench of 2 cells with the learned potential PET-MAD, 64 runs (164 atoms): 2,165 to 8,249 s each on 4 vCPUs (AMD EPYC, Intel Xeon).", "r²SCAN relaxation, 128 runs (164 atoms): 113 to 926 s each on 16 vCPUs (AMD EPYC, Intel Xeon).", "HSE06 single point, 4 runs (164 atoms): 850 to 1,168 s each on 16 vCPUs (Intel Xeon)."]}